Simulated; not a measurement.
{"formula": "BAs", "space_group": "F-43m", "property": "relaxed structure and ground state", "method": {"name": "r²SCAN+D3", "program": "dft", "in_general": "The crystal is relaxed with density functional theory in a plane-wave PAW code, using r²SCAN+D3, with spin. That is r²SCAN, a meta-GGA functional, with the D3(BJ) correction for dispersion forces. DFT starts from a learned potential's guess (PET-MAD or PET-OMat) where that lies near the starting structure, and from the starting structure too where the guess goes far. A few collinear magnetic orders are tried wherever a moment survives, and the relaxation keeps the starting symmetry unless such an order lowers it. All this is at 0 K, for perfectly ordered crystals, without zero-point energy, spin–orbit coupling or a Hubbard U. D3 adds an attraction between pairs of atoms, whose strength goes by their elements and their numbers of neighbours. It is used with Becke–Johnson damping and without its three-body term. D4 has one, but its pair terms differ too, since they depend on charges and have other fitted numbers. In the binding between layers, chains or molecules, that difference outweighed the triples in about half of 38 crystals that we compared. For some elements the pairs' strength can change abruptly with the number of neighbours, which put steps of up to 75 meV per atom in the energies of their measured crystals as we scaled the cells. Such steps turned up with Cr, Mn, Fe, Co, Ni, Ge, Mo, Tc, Ru, Pd, In, Sn, W, Re, Tl and Pb, though seldom with some of them."}, "structure": {"cell": {"a": 4.764}, "sites": [["B", "4a", 0, 0, 0], ["As", "4c", 0.25, 0.25, 0.25]], "relaxed_in": "r²SCAN+D3", "starting_structure": "a measured one from the Crystallography Open Database", "before_relaxation": {"space_group": "F-43m", "cell": {"a": 4.777}, "sites": [["B", "4a", 0, 0, 0], ["As", "4c", 0.25, 0.25, 0.25]]}}, "values": {"volume_Å3_per_atom": 13.51, "density_g_per_cm3": 5.27, "formation_energy_eV_per_atom": -0.122, "band_gap_eV": 1.36, "least_direct_gap_eV": 3.45, "magnetic_order": "none"}, "measured": ["Measured at an unlisted temperature: a = 4.777 Å (Wyckoff, Crystal Structures, volume 1, 1963; COD 9008833). The relaxed volume is 0.8% smaller."], "notes_on_the_results": {"notes": ["Relaxed BAs: space group F-43m, 2 atoms in the primitive cell, 13.51 Å³ per atom, 5.27 g/cm³", "Neighbours: B has 4 As at 2.06 Å. As has 4 B at 2.06 Å.", "Formation energy: −0.122 eV per atom, from α-rhombohedral B (space group R-3m) and grey As (space group R-3m).", "Magnetism: no moments survive from a start with parallel spins.", "Band gap (r²SCAN+D3): 1.36 eV, indirect, from Γ to a point near k = (0.78, 0, 0). The least direct gap is 3.45 eV, at Γ. Here k is in the reciprocal axes of the conventional cell."]}, "run_times": {"this_calculation": ["r²SCAN+D3 single point, 2 runs (2 atoms): 1 s (11×11×11 k-mesh) and 2 s (7×7×7 k-mesh, spin-polarised) on 4 vCPUs (Intel Xeon).", "r²SCAN+D3 relaxation (2 atoms, 7×7×7 k-mesh, 4 steps): 2 s on 4 vCPUs (Intel Xeon).", "r²SCAN+D3 single point with band energies, 2 runs (2 atoms, 7×7×7 k-mesh): 1 s (bands at 73 k-points) and 1 s (bands at 8 k-points) on 4 vCPUs (Intel Xeon).", "s-dftd3, D3 dispersion energies at several volumes (2 atoms): 2 s on 4 vCPUs (AMD EPYC).", "Together these used 36 vCPU-seconds."]}}